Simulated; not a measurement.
{"formula": "Y5Pd4Cu", "space_group": "P4/mmm", "property": "plasma frequency and Fermi velocity", "method": {"name": "r²SCAN", "program": "The DFT code and BoltzTraP2 26.3.1", "known_error": "In our tests on 28 metals, its plasma frequencies missed the measured ones by 13% in the median and were mostly too high, most of all in the magnets Fe and FeSn, at 1.7 and 2.6 times the measured."}, "notes": ["BoltzTraP2 interpolated the bands from 1600 irreducible k-points. The sums over the Fermi surface are at 300 K, without spin–orbit coupling. The plasma frequency is Drude's, unscreened. All electrons are taken to have one mean free path λ, which isn't calculated. Correlations that make electrons heavier are left out."], "structure": {"cell": {"a": 3.493, "c": 17.443}, "sites": [["Y", "1a", 0, 0, 0], ["Y", "2g", 0, 0, 0.2009], ["Y", "2g", 0, 0, 0.4016], ["Pd", "2h", 0.5, 0.5, 0.1006], ["Pd", "2h", 0.5, 0.5, 0.3009], ["Cu", "1d", 0.5, 0.5, 0.5]], "relaxed_in": "r²SCAN", "starting_structure": "a calculated one from the Alexandria database"}, "values": {"plasma_frequency_eV": 5.35, "rms_fermi_velocity_1e5_m_per_s": 6.13, "resistivity_times_mean_free_path_1e-16_ohm_m2": 11.0, "lowest_plasma_frequency_eV": 5.22, "highest_plasma_frequency_eV": 5.42, "resistivity_times_mean_free_path_along_best_axis_1e-16_ohm_m2": 10.4, "resistivity_times_mean_free_path_along_worst_axis_1e-16_ohm_m2": 12.4}, "ground_state": {"method": "r²SCAN", "program": "dft", "energy_above_hull_meV_per_atom": 36, "magnetic_order": "none"}, "notes_on_the_results": {"notes": ["The plasma frequency is 5.42 eV in the ab plane and 5.22 along c, with a root mean square of 5.35. On their own k-mesh, these sums have 0.62 states per eV and atom at the Fermi level.", "The resistivity times λ is 10.4 × 10⁻¹⁶ Ω m² in the ab plane and 12.4 along c, with a harmonic mean of 11.0."]}, "run_times": {"this_property": ["r²SCAN single point with band energies (10 atoms, 256 k-points, bands at 56 k-points): 24 s on 4 vCPUs (AMD EPYC).", "r²SCAN single point with band energies, 9 runs (10 atoms, 256 k-points): from 7 s (bands at 264 k-points) to 30 s (bands at 800 k-points) on 16 vCPUs (AMD EPYC), summing to 2.7 min.", "BoltzTraP2, band interpolation and Boltzmann transport, 5 runs (10 atoms, 9 bands): from 11 s (56 irreducible k-points) to 32 s (1,600 irreducible k-points) on 4 vCPUs (AMD EPYC), summing to 79 s.", "Together these used 51 vCPU-minutes."]}}